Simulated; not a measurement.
{"formula": "Ca2HfZrO6", "space_group": "P2_1/c", "property": "doping limits", "method": {"name": "r²SCAN supercells of the charged native defects, at one k-point, corrected for their size, and set against HSE06's band edges", "program": "VASP 6.6.1, with our DFT code for the band edges and the permittivity, and pydefect 0.10.1 for the correction", "known_error": "Where two crystals' limits differed by 0.75 eV or more, the one with the lower value had reached the higher measured carrier density in 26 of 26 p-type pairs, mostly against three oxides, and 36 of 47 n-type ones, and in wide gaps the limits can be too hopeful by 0.7 eV or more."}, "notes": ["The limits are from vacancies of Ca, Hf, Zr and O; interstitial Ca, Hf, Zr and O; the antisites O on Ca, O on Hf, O on Zr, Ca on O, Hf on O, Hf on Ca, Zr on O, Zr on Ca, Ca on Hf and Ca on Zr. Net charges are in brackets, with any spin. With its electrons paired, each is taken at its usual charges, or, if it has none, at growing charges of both signs, up to one that is too great for it, and beyond 4 only as far as its ions' full charges lead. Unpaired electrons are tried where one of those states has a level for them. A listed state needn't be the defect's stable one anywhere in the gap, and at a high charge may include carriers that the host traps beside it. The supercell has 80 atoms, and its images lie 11.1 Å apart. There, at one mean-value k-point, away from Γ, VASP relaxed 153 defect structures with PBEsol, and then, with r²SCAN, each defect's best at each charge that it held. A relaxation stops, often at its first step in the second functional, once it is predicted to gain under 4 meV more in the first or 8 meV in the second, and that gain is counted. One that runs out of steps may have up to 50 meV left. The size correction (after Kumagai and Oba) uses a static permittivity of 27 to 45 by axis.", "A limit is the Fermi level at which the first of these native defects costs nothing, and says nothing of whether a dopant dissolves or is shallow.", "The remaining notes are on the crystal's structure and ground state.", "The gap in r²SCAN is typically 20 to 30% too narrow, by our tests."], "values": {"host_band_gap_eV": 5.86, "p_type_limit_above_valence_band_eV": 1.63, "n_type_limit_below_conduction_band_eV": null, "growth_for_these_limits": "the best for each doping"}, "structure": {"cell": {"a": 5.567, "b": 5.753, "c": 9.737, "beta": 124.85}, "sites": [["Ca", "4e", 0.2367, 0.051, 0.7501], ["Hf", "2a", 0, 0, 0], ["Zr", "2d", 0.5, 0, 0.5], ["O", "4e", 0.1407, 0.2016, 0.4436], ["O", "4e", 0.2449, 0.6998, 0.444], ["O", "4e", 0.3549, 0.0401, 0.2489]], "relaxed_in": "r²SCAN", "starting_structure": "a calculated one from the Alexandria database"}, "ground_state": {"method": "r²SCAN", "program": "our DFT code", "energy_above_hull_meV_per_atom": 0, "magnetic_order": "none"}, "notes_on_the_results": {"notes": ["Aligned by the mean electrostatic potential, HSE06's valence-band top lies 0.73 eV below r²SCAN's, and its conduction-band bottom 0.33 eV above r²SCAN's, whose gap is 4.79 eV with the supercell's settings. These values leave out spin–orbit coupling, which narrows the ground state's gap by 0.03 eV. HSE06 can make a gap this wide too narrow, and both limits too hopeful. In our tests the limits were up to 0.7 eV too hopeful in main-group oxides and nitrides, and the gaps fell shortest in salts, while those of titanates and a tantalate were about right. The chemical potentials are bounded by the crystal's competing phases, calculated in our DFT code with r²SCAN at 0 K, and by O₂ at 1000 K and 1 bar, with free energies from CODATA and the NIST-JANAF tables. Any lower form of its own formula is ignored.", "p-type limit: 1.63 eV, counted from the valence-band top into the gap. With the Fermi level there, Zr on Ca (2+) costs nothing. This is in the growth that favours p-type doping most, with chemical potentials, counted from the elements at 0 K, of −5.39 eV for Ca, −9.58 eV for Hf, −9.29 eV for Zr and −1.10 eV for O, in equilibrium with O₂ gas at 1000 K and 1 bar, solid CaHfO₃ from the Materials Project, solid CaZrO₃ from the Materials Project and solid Ca₂ZrO₄ (structure by analogy). The limit depends on how stable solid Ca₂ZrO₄ really is, for which only a predicted structure was used.", "In that growth, with the Fermi level at the valence-band top, the formation energies, in the order in which the donors would pin it, are −3.26 eV for Zr on Ca (2+), −3.14 eV for Hf on Ca (2+), −2.05 eV for the O vacancy (2+), −2.41 eV for interstitial Hf (4+), −2.28 eV for interstitial Zr (4+), −3.04 eV for Hf on O (6+), −2.94 eV for Zr on O (6+), −1.29 eV for Ca on O (4+), −0.37 eV for Hf on O (5+, spin 1/2), −0.32 eV for Zr on O (5+, spin 1/2), 0.33 eV for interstitial Ca (2+), 1.82 eV for interstitial Zr (3+, spin 1/2), 1.90 eV for Ca on O (3+, spin 1/2), 1.96 eV for interstitial Hf (3+, spin 1/2), 2.71 eV for Zr on O (4+), 2.71 eV for Hf on O (4+), 1.53 eV for the O vacancy (+, spin 1/2), 5.00 eV for O on Zr (3+, spin 3/2), 1.91 eV for Zr on Ca (+, spin 1/2), 3.99 eV for O on Ca (2+), 6.64 eV for Zr on O (3+, spin 1/2), 6.95 eV for Hf on O (3+, spin 1/2), 6.00 eV for Ca on O (2+), 6.08 eV for O on Zr (2+, spin 1), 6.38 eV for O on Hf (2+, spin 1), 4.61 eV for O on Ca (+, spin 1/2), 10.80 eV for Zr on O (2+, spin 1), 11.39 eV for Hf on O (2+, spin 1), 7.29 eV for O on Zr (+, spin 1/2), 7.57 eV for O on Hf (+, spin 1/2), 15.66 eV for Zr on O (+, spin 1/2) and 16.39 eV for Hf on O (+, spin 1/2). Zr on Ca (2+) has 6 O at 2.13 to 2.26 Å, where Ca had 6 O at 2.33 to 2.65 Å.", "n-type limit: not settled, since the atoms didn't settle around one form of O on Hf (6−), which might pin first. The structures that did settle put it at 0.41 eV or more, counted from the conduction-band bottom into the gap. With the Fermi level at that value, the Ca vacancy (2−) and Ca on Zr (2−) cost nothing. This is with chemical potentials, counted from the elements at 0 K, of −1.04 eV for Ca, −0.55 eV for Hf, −0.25 eV for Zr and −5.56 eV for O, in equilibrium with solid CaHfO₃ from the Materials Project, solid CaZrO₃ from the Materials Project and solid ZrO (structure by analogy). The limit depends on how stable solid ZrO really is, for which only a predicted structure was used.", "In that growth, with the Fermi level at the conduction-band bottom, the formation energies, in the order in which the acceptors would pin it, are −0.83 eV for the Ca vacancy (2−), −0.83 eV for Ca on Zr (2−), −0.60 eV for Ca on Hf (2−), −0.19 eV for the Zr vacancy (4−), 0.02 eV for the Hf vacancy (4−), 0.32 eV for O on Ca (4−), 0.86 eV for O on Zr (6−), 1.05 eV for O on Hf (6−), 0.62 eV for interstitial O (2−), 3.76 eV for O on Zr (5−, spin 1/2), 4.06 eV for O on Hf (5−, spin 1/2), 3.16 eV for O on Ca (3−, spin 1/2), 4.28 eV for the Zr vacancy (3−, spin 1/2), 4.53 eV for the Hf vacancy (3−, spin 1/2), 6.23 eV for O on Zr (4−), 6.79 eV for Zr on O (4−), 7.38 eV for Hf on O (4−), 7.44 eV for O on Hf (4−), 8.57 eV for Ca on O (4−, spin 1), 6.80 eV for Zr on O (3−, spin 1/2), 7.43 eV for Hf on O (3−, spin 1/2), 5.77 eV for O on Ca (2−), 10.12 eV for O on Zr (3−, spin 1/2), 10.33 eV for O on Hf (3−, spin 1/2), 6.94 eV for Zr on O (2−), 7.70 eV for Hf on O (2−), 3.87 eV for interstitial O (−, spin 1/2), 4.68 eV for Ca on Zr (−, spin 1/2), 4.75 eV for the Ca vacancy (−, spin 1/2), 4.95 eV for Ca on Hf (−, spin 1/2), 13.98 eV for O on Zr (2−), 13.99 eV for O on Hf (2−, spin 1), 7.43 eV for Zr on O (−, spin 1/2), 8.04 eV for Ca on O (−, spin 3/2), 8.18 eV for Hf on O (−, spin 1/2), 10.23 eV for O on Ca (−, spin 1/2), 17.70 eV for O on Zr (−, spin 1/2) and 17.84 eV for O on Hf (−, spin 1/2). Where a defect costs more at a greater charge, by these energies it never takes that charge with the Fermi level in the gap. Around the Ca vacancy (2−), its 6 nearest O (at first 2.33 to 2.65 Å away) move about 0.2 Å outwards.", "O on Ca (4+), O on Ca (3+), O on Hf (4+), O on Hf (3+) and O on Zr (4+) are left out, since each doesn't hold that charge here, and takes electrons from the valence band or from distant atoms. Ca on O (2−) and Ca on O (3−) are left out, since each doesn't hold that charge here, and gives electrons to the conduction band or to distant atoms. Whether a defect holds a charge was tested only in PBEsol or r²SCAN, so a state that is left out might be held with the Fermi level between r²SCAN's band edge and HSE06's. A hole or an electron in a wide orbital that is made of a band's own states is taken to move with that band's edge from r²SCAN to HSE06. The formation energies above include that change, which is 0.73 eV for the Ca vacancy (−, spin 1/2), 0.67 eV for Ca on O (4−, spin 1), 0.33 eV for Ca on O (−, spin 3/2), 0.73 eV for Ca on Hf (−, spin 1/2) and 0.73 eV for Ca on Zr (−, spin 1/2)."]}, "run_times": {"this_property": ["Our DFT code, r²SCAN single point (20 atoms, 36 k-points): 16 s on 4 vCPUs (Intel Xeon).", "Our DFT code, HSE06 single point with band energies (20 atoms, 24 k-points, bands at 3 k-points): 71 s on 16 vCPUs (AMD EPYC).", "Our DFT code, r²SCAN single point with band energies (20 atoms, 72 k-points, bands at 4 k-points): 28 s on 4 vCPUs (Intel Xeon).", "Our DFT code, r²SCAN DFPT Γ-point phonons, permittivity and Born charges with their ground state (20 atoms, 36 k-points, further k-points of its own for the field's response): 61 s on 16 vCPUs (AMD EPYC).", "pydefect, finite-size charge corrections, 239 runs: 1 to 4 s each on 4 vCPUs, summing to 8.4 min.", "Its runs, timed or not, include those on the perfect crystal, and any on an element, but not those behind its hull of competing phases."]}}